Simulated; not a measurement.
{"formula": "Ag2MgGaSe4", "space_group": "I-4", "property": "relaxed structure and formation energy", "method": {"name": "r²SCAN+rVV10", "program": "dft"}, "notes": ["A learned potential took the relaxation's first steps, and DFT finished it. No distortion of lower symmetry was looked for, except any that an order of spins or orbitals brings, so the crystal may be unstable against one.", "The hull is built from a list of measured and predicted phases of these elements, in the same method. Most of those were relaxed by a learned potential and then loosely by DFT, which in a few left the potential's cell as it was.", "In our tests the cohesive energies of 22 transition metals missed by 0.4 eV per atom on average, and a compound carries its elements' errors in proportion.", "The states at the Fermi level are averaged over about 0.1 eV.", "A label such as Ag1 counts that element's sites, in the structure's order.", "The formation energy is relative to fcc Ag, hcp Mg, α-Ga and trigonal Se.", "Our list of phases has no other structure of this formula, so none was compared."], "structure": {"cell": {"a": 5.989, "c": 11.239}, "sites": [["Ag", "2a", 0, 0, 0], ["Ag", "2c", 0, 0.5, 0.25], ["Mg", "2b", 0, 0, 0.5], ["Ga", "2d", 0, 0.5, 0.75], ["Se", "8g", 0.2325, 0.2626, 0.6299]], "relaxed_in": "r²SCAN+rVV10", "before_relaxation": {"source": "a calculated one from the Alexandria database", "space_group": "I-4", "cell": {"a": 6.039, "c": 11.573}, "sites": [["Ag", "2a", 0, 0, 0], ["Ag", "2c", 0, 0.5, 0.25], ["Mg", "2b", 0, 0, 0.5], ["Ga", "2d", 0, 0.5, 0.75], ["Se", "8g", 0.2332, 0.2621, 0.6297]]}}, "values": {"formation_energy_eV_per_atom": -0.563, "energy_above_hull_meV_per_atom": 90, "cohesive_energy_eV_per_atom": 3.31, "band_gap_eV": 0.0, "states_at_fermi_level_per_eV_per_atom": 0.83, "unenhanced_sommerfeld_coefficient_mJ_per_K2_per_mol_of_atoms": 1.95, "density_g_per_cm3": 5.15, "volume_Å3_per_atom": 25.2, "magnetic_order": "none", "dimensions_of_bonding": 3, "is_polar": false, "nearest_neighbours_Å": {"Ga–Se": 2.4, "Mg–Se": 2.56, "Ag–Se": 2.59}, "neighbours": {"Ag1": "4 Se at 2.59 Å [AgSe₄ tetrahedron]", "Ag2": "4 Se at 2.62 Å [AgSe₄ tetrahedron, angles 105 to 118°]", "Mg": "4 Se at 2.56 Å [MgSe₄ tetrahedron]", "Ga": "4 Se at 2.40 Å [GaSe₄ tetrahedron]", "Se": "1 Ga at 2.40 Å, 1 Mg at 2.56 Å and 2 Ag at 2.59 and 2.62 Å"}, "lowest_mixture_of_other_formulas": [{"formula": "AgGaSe2", "space_group": "I-42d", "share_of_atoms": 0.438, "formation_energy_eV_per_atom": -0.515, "structure_is_from": "the Materials Project"}, {"formula": "Ag9GaSe6", "space_group": "P2_13", "share_of_atoms": 0.25, "formation_energy_eV_per_atom": -0.222, "structure_is_from": "the Materials Project"}, {"formula": "MgSe2", "space_group": "Pa-3", "share_of_atoms": 0.188, "formation_energy_eV_per_atom": -1.004, "structure_is_from": "the Materials Project"}, {"formula": "MgSe", "space_group": "Fm-3m", "share_of_atoms": 0.125, "formation_energy_eV_per_atom": -1.473, "structure_is_from": "the Materials Project"}], "energy_above_that_mixture_meV_per_atom": 90}, "notes_on_the_results": {"notes": ["Through its 4 Se, each Ag shares corners with 4 Ag (Ag–Se–Ag 104°), 4 Mg and 4 Ga. Through its 4 Se, Mg shares corners with 8 Ag and 4 Ga. Through its 4 Se, Ga shares corners with 8 Ag and 4 Mg.", "No lower state came from starting with parallel or opposed spins. The first, coarse run had moments, which died in the relaxation."], "on_the_method": {"known_error": "On compounds with a large volume per atom in our tests, it missed measured formation enthalpies by 0.06 eV per atom and volumes by 1.7% on average. Its competing phases and elements may have used any of our builds. Put on one zero, their energies agreed within 0.13 meV per atom in nine of ten, but about one magnetic run in fifty ended in another state."}}, "run_times": {"relaxation_and_ground_state": ["The learned potential PET-MAD, first guess at the structure, which DFT may not use (8 atoms): 11 s on 4 vCPUs (Intel Xeon).", "r²SCAN+rVV10 single point, 8 runs (8 atoms): from 9 s (200 k-points, light settings) to 21 s (200 k-points, spin-polarised, light settings) on 4 vCPUs (AMD EPYC), summing to 2.0 min.", "r²SCAN+rVV10 single point, 4 runs (16 atoms, spin-polarised, light settings): from 19 s (100 k-points) to 31 s (108 k-points) on 16 vCPUs (AMD EPYC), summing to 1.7 min.", "r²SCAN+rVV10 relaxation, 2 runs (8 atoms, 200 k-points, spin-polarised, 5 steps): 17 to 18 s each on 16 vCPUs (AMD EPYC).", "r²SCAN+rVV10 single point with band energies (8 atoms, 245 k-points, bands at 150 k-points): 15 s on 16 vCPUs (AMD EPYC).", "Together these used 49 vCPU-minutes."]}}